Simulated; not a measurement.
{"formula": "SiC", "space_group": "F-43m", "property": "sound speeds, the Debye temperature, and rough estimates of the thermal conductivity", "method": {"name": "Christoffel's equation for sound, starting from the crystal as relaxed in LDA", "program": "dft", "run_in": "LDA", "by_quantity": ["Debye temperature, longitudinal speed of sound, transverse speed of sound: LDA, from the elastic constants"], "in_general": "The elastic constants, from strained cells in the ground state's own method, give the speeds and the Debye temperature. Cahill's model gives the conductivity of a glass, and Slack's formula a rough one for the crystal, with no scattering calculated and the anharmonicity guessed from Poisson's ratio. In our test on 51 measured crystals, with r²SCAN's elastic constants, Slack's was typically off by a factor of 2.6, either way. The ground state's own program gives the stresses. Our own scripts fit the elastic constants to them, and apply the published formulas."}, "structure": {"cell": {"a": 4.329}, "sites": [["Si", "4a", 0, 0, 0], ["C", "4c", 0.25, 0.25, 0.25]], "relaxed_in": "LDA", "starting_structure": "a measured one from the Crystallography Open Database"}, "values": {"longitudinal_sound_speed_of_a_polycrystal_in_km/s": 12.19, "shear_sound_speed_of_a_polycrystal_in_km/s": 7.68, "Debye_mean_of_the_sound_speeds_in_km/s": 8.36, "highest_sound_speed_in_any_direction_in_km/s": 13.13, "lowest_sound_speed_in_any_direction_in_km/s": 6.3, "acoustic_impedance_of_a_polycrystal_in_MRayl": 40.0, "Debye_temperature_from_the_elastic_constants_in_K": 1150, "least_lattice_thermal_conductivity_at_300_K_by_Cahill's_model_in_W/(m_K)": 1.73, "lattice_thermal_conductivity_at_300_K_by_Slack's_formula_in_W/(m_K)": 330.9}, "notes_on_the_results": {"notes": ["Sound, from the elastic constants by the DFT code's LDA: in a polycrystal 12.19 km/s lengthwise and 7.68 in shear, from a bulk modulus of 230 GPa, a shear modulus of 193 GPa and a density of 3.28 g/cm³. Its acoustic impedance is 40.0 MRayl.", "The three waves' speeds in km/s are 11.09, 8.76 and 8.76 along a. Over all directions they range from 6.30 to 13.13.", "Debye temperature: 1150 K, from a mean speed of 8.36 km/s, which is over the single crystal's directions and weights the slowest waves most.", "Cahill's model gives 1.73 W/(m K) at 300 K for the conductivity that its lattice would have as a glass, which is roughly the least that it could have.", "Slack's formula gives 330 W/(m K) at 300 K, for 2 atoms in the primitive cell and a Grüneisen parameter of 1.18, which is only guessed from Poisson's ratio, 0.17. No scattering of phonons was calculated."]}, "run_times": {"this_calculation": ["LDA relaxation in a fixed cell for the elastic constants, 2 runs (2 atoms, 10×10×10 k-mesh, 3 steps): 7 s each on 4 vCPUs (Intel Xeon)."]}}